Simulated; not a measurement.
{"formula": "Ce3Ga3Ge2O10S3", "space_group": "Cc", "property": "relaxed structure and ground state", "method": {"name": "r²SCAN0", "program": "dft", "in_general": "The crystal is relaxed with density functional theory in a plane-wave PAW code, using r²SCAN0, a hybrid of r²SCAN with a quarter of exact exchange, with spin. DFT starts from a learned potential's guess (PET-MAD or PET-OMat) where that lies near the starting structure, and from the starting structure too where the guess goes far. A few collinear magnetic orders are tried wherever a moment survives, and the relaxation keeps the starting symmetry unless such an order lowers it. All this is at 0 K, for perfectly ordered crystals, without zero-point energy, spin–orbit coupling, a Hubbard U or long-range dispersion forces. Here r²SCAN relaxes each crystal first and searches its magnetic orders. r²SCAN0 then relaxes it again on a coarser k-mesh, and its energy is corrected to the usual mesh by the change that r²SCAN shows between the two. In HSE06, where we tested it, that leaves an error of about 2 meV per atom in an insulator, and up to 20 in a metal. Where both functionals give a crystal no moments and a gap of over 0.15 eV, and r²SCAN shows that the coarser mesh displaces its structure, that is corrected in the same way.", "caveats": ["Elemental Ce has several states of the f electrons in r²SCAN0, and we haven't checked that the lowest is found. So a formation energy is less sure than usual.", "The starting structure is from Yan et al., Dalton Transactions, 2025, doi:10.1039/d5dt01100k."]}, "notes": ["Ce's 4f electrons are in the valence. Functionals often place such levels poorly, and we haven't tested r²SCAN0 on them.", "Elemental Ce has several states of the f electrons in r²SCAN0, and we haven't checked that the lowest is found. So a formation energy is less sure than usual."], "values": {"volume_Å3_per_atom": 15.46, "density_g_per_cm3": 5.27, "formation_energy_eV_per_atom": -2.478, "band_gap_eV": 4.5, "magnetic_order": "ferromagnetic", "net_spin_moment_μB_per_formula_unit": 3.0, "largest_atomic_spin_moment_μB": 0.95}, "structure": {"cell": {"a": 10.093, "b": 17.348, "c": 7.415, "beta": 90.01}, "sites": [["Ce", "4a", 0, 0.0146, 0], ["Ce", "4a", 0.0416, 0.3096, 0.9996], ["Ce", "4a", 0.0671, 0.3214, 0.4997], ["Ga", "4a", 0.0601, 0.4996, 0.2491], ["Ga", "4a", 0.2759, 0.0947, 0.7473], ["Ga", "4a", 0.2772, 0.0952, 0.2507], ["Ge", "4a", 0.3714, 0.3343, 0.2615], ["Ge", "4a", 0.3713, 0.3343, 0.7357], ["O", "4a", 0.1957, 0.0004, 0.2489], ["O", "4a", 0.2042, 0.3264, 0.7765], ["O", "4a", 0.2039, 0.3288, 0.2203], ["O", "4a", 0.383, 0.3411, 0.4985], ["O", "4a", 0.4446, 0.4208, 0.7887], ["O", "4a", 0.4483, 0.4197, 0.208], ["O", "4a", 0.4582, 0.0882, 0.7481], ["O", "4a", 0.4593, 0.0879, 0.2504], ["O", "4a", 0.4605, 0.2519, 0.2176], ["O", "4a", 0.4639, 0.2532, 0.7796], ["S", "4a", 0.1855, 0.4929, 0.4992], ["S", "4a", 0.2068, 0.1553, 0.999], ["S", "4a", 0.2292, 0.1644, 0.4991]], "relaxed_in": "r²SCAN0", "starting_structure": "a measured one, from a paper's table", "before_relaxation": {"space_group": "P-62c", "cell": {"a": 10.099, "c": 7.474}, "sites": [["Ce", "6h", 0.0232, 0.3805, 0.25], ["Ga", "6g", 0.8097, 0, 0], ["Ge", "4f", "1/3", "2/3", 0.0131], ["O", "2c", "1/3", "2/3", 0.25], ["O", "6g", 0.177, 0, 0], ["O", "12i", 0.1599, 0.5038, 0.5337], ["S", "6h", 0.014, 0.6902, 0.25]]}}, "notes_on_the_results": {"notes": ["Relaxed Ce₃Ga₃Ge₂O₁₀S₃: space group Cc, which is within 0.1 Å of space group Ama2, 42 atoms in the primitive cell, 15.46 Å³ per atom, 5.27 g/cm³", "The crystal began in space group P-62c with 42 atoms in the primitive cell, and lost some of that symmetry.", "Neighbours: Ce1 has 7 O at 2.32 to 2.77 Å and 2 S at 3.18 and 3.21 Å [1 more S at 3.87 Å]. Ce2 has 7 O (6 at 2.34 to 2.70 and 1 at 3.07 Å) and 2 S at 3.15 and 3.19 Å [1 more S at 3.72 Å]. Ce3 has 6 O at 2.32 to 2.67 Å and 2 S at 3.18 and 3.21 Å [1 more O at 3.21 Å]. Ga1, Ga2 and Ga3 have 2 O at 1.84 Å (112 to 113° apart) and 2 S at 2.25 Å [GaO₂S₂ tetrahedron, angles 104 to 113°]. Ge1 and Ge2 have 4 O at 1.72 to 1.77 Å [GeO₄, with angles of 98 to 117°]. O1, O7 and O8 have 2 Ga at 1.84 Å (127 to 128° apart) and 2 Ce at 2.67 to 2.73 Å. O2, O3, O5, O6, O9 and O10 have 1 Ge at 1.72 Å and 2 Ce at 2.32 to 2.50 Å. O4 has 2 Ge at 1.77 Å (169° apart) and 2 Ce at 2.77 and 3.07 Å. S1, S2 and S3 have 2 Ga at 2.25 Å (110 to 112° apart) and 2 Ce at 3.15 to 3.21 Å. The shortest Ga–Ga distance is 3.29 Å, Ce–Ge 3.41 Å, Ge–Ge 3.52 Å, Ce–Ga 3.61 Å and Ce–Ce 3.72 Å.", "Formation energy: −2.478 eV per atom, from distorted fcc Ce (space group I4/mmm, ferromagnetic in the lowest state that our search found in r²SCAN0), α-Ga (space group Cmce), Ge (space group Fd-3m), O₂ molecules and orthorhombic S₈ (space group Fddd).", "Magnetism: undecided, since a doubled cell would be over our limit of 80 atoms, and so no order that alternates from cell to cell was tried. The results here are for the lowest order that was found without doubling the cell, which is ferromagnetic, with a net moment of 3.00 μB per formula unit (μ₀M = 0.108 T). That doubt is from r²SCAN's search. The moments within atomic spheres, whose radii are about 0.4 of each atom's shortest bond and so grow with it, are Ce1 0.94, Ce3 0.94, Ce2 0.95 μB. This order is the lowest that a search in r²SCAN found from 11 collinear starts. r²SCAN0 didn't give both parallel and opposed spins in states that can be compared, so no energy between orders is given.", "r²SCAN had relaxed the crystal to 15.68 Å³ per atom.", "Band gap (r²SCAN0): 4.50 eV. Whether it is direct is left open, since the calculated cell is nearly 2 copies of a smaller one, whose bands it folds together. On this structure r²SCAN's gap is 0.80 eV."]}, "run_times": {"this_calculation": ["The learned potential PET-MAD, first guess at the structure, which DFT may not use (42 atoms): 15 s on 4 vCPUs (AMD EPYC).", "r²SCAN single point, 16 runs (42 atoms, spin-polarised): from 56 s (36 k-points, light settings) to 15 min (75 k-points) on 16 vCPUs, summing to 2.1 h.", "r²SCAN single point, 2 runs (42 atoms): 99 s (36 k-points, light settings) and 9.9 min (2×2×2 k-mesh, spin-polarised) on 4 vCPUs.", "r²SCAN relaxation, 6 runs (42 atoms, spin-polarised): from 5.7 min (36 k-points, 8 steps) to 51 min (36 k-points, 17 steps) on 16 vCPUs, summing to 2.1 h.", "r²SCAN relaxation, with its SCF unconverged (42 atoms, 36 k-points, spin-polarised, 13 steps): 25 min on 16 vCPUs (AMD EPYC).", "r²SCAN0 single point, 3 runs (42 atoms, spin-polarised): from 22 min to 30 min (both of those: 2×2×2 k-mesh) on 32 vCPUs, summing to 79 min.", "PBEsol+U single point, 2 runs (42 atoms, 6 k-points, spin-polarised): 72 s to 3.5 min each on 4 vCPUs (AMD EPYC).", "PBEsol+U search for the lowest filling of the orbitals (42 atoms, 6 k-points, spin-polarised, light settings): 2.3 min on 16 vCPUs (AMD EPYC).", "r²SCAN0 relaxation (42 atoms, 2×2×2 k-mesh, spin-polarised, 12 steps): 3.4 h on 32 vCPUs (Intel Xeon).", "r²SCAN single point with band energies, 2 runs (42 atoms, 72 k-points, spin-polarised): 16 min (bands at 42 k-points) and 19 min (bands at 86 k-points) on 16 vCPUs (AMD EPYC).", "r²SCAN0 single point with band energies (42 atoms, 12 k-points, bands at 3 k-points, spin-polarised): 43 min on 32 vCPUs (AMD EPYC).", "Together these used 260 vCPU-hours."]}}